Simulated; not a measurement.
{"formula": "FeScO3", "space_group": "Pnma", "property": "magnetic ground state among collinear orders", "method": {"name": "r²SCAN+U (U = 2.5 eV on Fe)", "program": "dft", "known_error": "On oxides and halides with a U in our tests, it told rightly whether a magnet has a net moment or is an antiferromagnet in 158 of 184, missed measured ordered moments by 0.3 μB on average, and gave an order to 10 of 11 that really have none. Its competing phases and elements may have used any of our builds. Put on one zero, their energies agreed within 0.13 meV per atom in nine of ten, but about one magnetic run in fifty ended in another state."}, "notes": ["The moments are spins alone, and a site's is that within a sphere whose radius is about 0.4 of its atom's shortest bond.", "Another structure of this formula, one from the Materials Project in space group P6_3cm, lies 26 meV per atom below the crystal.", "In our tests on oxides, the gap in r²SCAN with a U missed measured ones by 0.5 eV on average, and was about as often too wide as too narrow."], "caution": "Some of these results are doubtful; see the notes after them.", "values": {"magnetic_order": "antiferromagnetic", "kind_of_order_is_decided_in_this_method": true, "net_moment_μB_per_formula_unit": 0.0, "site_moments_μB": {"Fe": [3.91, -3.91]}, "list_of_orders": [{"order": "the ground state's order (spins opposed in all of the Fe–Fe pairs at 3.70 Å, all at 3.80 Å and none at 5.07 Å)", "energy_meV_per_magnetic_atom": -184}, {"order": "spins opposed in all of the Fe–Fe pairs at 3.70 Å, half at 3.80 Å and none at 5.07 Å", "energy_meV_per_magnetic_atom": -163}, {"order": "spins opposed in all of the Fe–Fe pairs at 3.70 Å, none at 3.80 Å and none at 5.07 Å", "energy_meV_per_magnetic_atom": -142}, {"order": "spins opposed in half of the Fe–Fe pairs at 3.70 Å, all at 3.80 Å and none at 5.07 Å", "energy_meV_per_magnetic_atom": -119}, {"order": "parallel spins", "energy_meV_per_magnetic_atom": 0}]}, "structure": {"cell": {"a": 5.382, "b": 7.591, "c": 5.047}, "sites": [["Fe", "4a", 0, 0, 0], ["Sc", "4c", 0.0694, 0.25, 0.4735], ["O", "4c", 0.4345, 0.25, 0.6452], ["O", "8d", 0.1911, 0.5746, 0.687]], "relaxed_in": "r²SCAN+U (U = 2.5 eV on Fe)", "starting_structure": "a calculated one from the Materials Project"}, "ground_state": {"method": "r²SCAN+U", "program": "dft", "energy_above_hull_meV_per_atom": 49}, "notes_on_the_results": {"notes": ["By their coarse meshes of k-points, the list's energies can be several meV off.", "Spins are opposed in all of the Fe–Fe pairs at 3.69 Å and in all at 3.80 Å. The spins form alternating (110) layers, 2.2 Å apart.", "This is the lowest state found from 18 collinear starts. The list's distances and energies, per Fe, are from rougher runs with fewer k-points, on the structure relaxed from parallel spins. With the two compared states relaxed and with the full k-points, this state lies 188 meV per Fe below parallel spins. The list leaves out further states, from −117 up."]}}